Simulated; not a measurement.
{"formula": "MgZrPt2", "space_group": "Fm-3m", "property": "surface energy and work function", "of": {"face": "(1 0 0)", "terminations": ["MgZr, with 2 Pt at 1.63 Å beneath it as cut", "2 Pt, with MgZr at 1.63 Å beneath it as cut"]}, "method": {"name": "r²SCAN on a slab", "program": "dft", "known_error": "In our r²SCAN tests, work functions were 0.2 eV too low on average and up to 0.7 (37 faces of 16 crystals), and five elements' mean surface energies within 21% of measurement; compounds' are untested."}, "notes": ["The surface stress is rough: in our test on one face of a metal, it went from 0.8 to 1.9 N/m with the mesh and the thickness.", "The cut breaks 18.8 Mg–Pt (2.82 Å), 18.8 Zr–Pt (2.82 Å), 9.4 Mg–Zr (3.26 Å) and 9.4 Pt–Pt (3.26 Å) bonds per nm², for the two new faces together.", "The slab's two sides differ, so its energy and stress are their means, and any pair of numbers is in the order of the terminations.", "The slab is bare and stoichiometric. A learned potential (PET-OMat) chose its cut and starting positions, from which r²SCAN relaxed it, with its middle held. A reconstruction may have been missed, and no other thickness was tried.", "The values leave out spin–orbit coupling."], "values": {"mean_surface_energy_J_per_m2": 2.05, "work_function_eV": [3.92, 5.01], "mean_tensile_surface_stress_averaged_over_directions_N_per_m": 1.5, "outer_atoms_move_out_from_slab_middle_A": [{"Mg": -0.01, "Zr": -0.18}, {"Pt": -0.15}]}, "structure": {"cell": {"a": 6.518}, "sites": [["Mg", "4a", 0, 0, 0], ["Zr", "4b", 0.5, 0.5, 0.5], ["Pt", "8c", 0.25, 0.25, 0.25]], "relaxed_in": "r²SCAN", "starting_structure": "a calculated one from the Alexandria database", "slab": {"atoms": 20, "thickness_A": 16.3, "surface_cell": {"a": 4.61, "b": 4.61, "gamma": 90.0}}}, "ground_state": {"method": "r²SCAN", "program": "dft", "energy_above_hull_meV_per_atom": 26, "magnetic_order": "none"}, "notes_on_the_results": {"notes": ["Another cut of this face gives 1.85 J/m²."]}, "run_times": {"this_property": ["The learned potential PET-OMat, first guess at the structure, which DFT may not use (4 atoms): 9 s on 4 vCPUs (AMD EPYC).", "The learned potential PET-OMat, screening and relaxations of candidate slabs, 3 runs (at most 112 atoms): from 21 s (1 face) to 2.2 min (8 faces) on 16 vCPUs, summing to 3.0 min.", "r²SCAN relaxation in a fixed cell, 5 runs (cell with vacuum): from 23 s (20 atoms, 64 k-points, 4 steps) to 58 s (32 atoms, 40 k-points, 5 steps) on 16 vCPUs (Intel Xeon), summing to 3.4 min.", "r²SCAN single point, 5 runs: from 30 s (20 atoms, 144 k-points, cell with vacuum) to 68 s (32 atoms, 84 k-points, cell with vacuum) on 16 vCPUs (Intel Xeon), summing to 3.7 min.", "r²SCAN single point, 4 runs: from 45 s (4 atoms, 2,592 k-points) to 90 s (4 atoms, 3,132 k-points) on 4 vCPUs (Intel Xeon), summing to 4.0 min.", "Together these used 3.0 vCPU-hours.", "These runs were for 5 cuts of its faces together."]}}